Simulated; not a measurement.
{"formula": "ZrSe3", "space_group": "P2_1/m", "property": "large polarons", "method": {"name": "r²SCAN+rVV10, by Fröhlich's model and Feynman's solution of it, from the band masses, the Born charges and the vibrations at Γ, with the response to a field in r²SCAN", "program": "dft", "known_error": "In our tests on six simple semiconductors and halides, the electrons' coupling lay within 20% of the value that follows from measurements in five (listed by Devreese, arXiv:cond-mat/0004497) and was half of it in CuCl (whose measured phonon we took from memory), and holes, edges of d or f bands and compounds of Pb, Bi or Po weren't tested."}, "notes": ["Spin–orbit coupling is left out. Where the edge is made of the p, d or f levels of Se, it can change a mass severalfold, and the other values change with the mass.", "Masses are in electron masses, at the polar phonons' energy from each band edge, and α is the Fröhlich coupling. The model leaves out short-range forces, which can trap a carrier whatever its α.", "Here k is in the reciprocal vectors of the cell that is given."], "caution": "Some of these results are doubtful; see the notes after them.", "structure": {"cell": {"a": 5.438, "b": 3.762, "c": 9.494, "beta": 97.56}, "sites": [["Zr", "2e", 0.2144, 0.25, 0.3435], ["Se", "2e", 0.0445, 0.25, 0.8267], ["Se", "2e", 0.6141, 0.25, 0.8326], ["Se", "2e", 0.737, 0.25, 0.4456]], "relaxed_in": "r²SCAN+rVV10", "starting_structure": "a measured one from the Crystallography Open Database"}, "values": {"electron_frohlich_coupling": 0.548, "electron_polaron_binding_meV": 15, "electron_polaron_mass_m_e": 0.49, "hole_frohlich_coupling": 0.467, "hole_polaron_binding_meV": 12, "hole_polaron_mass_m_e": 0.63, "mean_longitudinal_polar_phonon_meV": 27}, "ground_state": {"method": "r²SCAN+rVV10", "program": "dft", "energy_above_hull_meV_per_atom": 0, "magnetic_order": "none"}, "notes_on_the_results": {"notes": ["ε∞ is 9.31 and ε₀ is 12.5, and 1/ε∞ − 1/ε₀, as a mean over directions, is 0.0255. The longitudinal polar modes that screen most lie between 24 and 31 meV.", "Electrons, at the zone-boundary point k = (0.5, 0, 0): the conductivity mass is 0.42, and α uses ⟨√m⟩² = 0.75. Summed over the polar modes, α is 0.55, and with a mean phonon of 28 meV the length √(ħ/2mω) is 13.5 Å. The polaron is bound by 15.4 meV, and its mass is 0.49. With the band's anisotropy, the coupling is taken to add to the polaron's mass as α = 0.85 would in a round band. By direction and band, the masses run from about 0.16 to 4.9 or more, so one mass stands for them only roughly.", "Holes, at a point near k = (0.1, 0, −0.01): the conductivity mass is 0.55, and α uses ⟨√m⟩² = 0.82. Summed over the polar modes, α is 0.47, and with a mean phonon of 26 meV the length √(ħ/2mω) is 13.3 Å. The polaron is bound by 12.4 meV, and its mass is 0.63. With the band's anisotropy, the coupling is taken to add to the polaron's mass as α = 0.79 would in a round band. By direction and band, the masses run from about 0.22 to 3.0 or more, so one mass stands for them only roughly.", "With so narrow a calculated gap, ε∞ and a light band's mass can be far off, and the polarons' values with them.", "The remaining notes are on the crystal's structure and ground state.", "At its size, the gap in r²SCAN+rVV10 is typically 20 to 40% too narrow, by our tests, and can be under half the real one."]}, "run_times": {"this_property": ["r²SCAN+rVV10 finite-difference Γ-point phonons with their ground state (8 atoms, 120 k-points): 2.4 min on 16 vCPUs (AMD EPYC).", "r²SCAN DFPT permittivity and Born charges with their ground state (8 atoms, 120 k-points, 720-point k-mesh for the field's response in a reduced basis): 4.4 min on 16 vCPUs (Intel Xeon).", "r²SCAN+rVV10 single point with band energies, 2 runs (8 atoms, 120 k-points): 14 s (bands at 105 k-points) and 18 s (bands at 197 k-points) on 16 vCPUs.", "r²SCAN+rVV10 single point with band energies, 3 runs (8 atoms, 120 k-points): from 22 s (bands at 6 k-points) to 25 s (bands at 10 k-points) on 4 vCPUs (Intel Xeon), summing to 70 s.", "Together these used 2.0 vCPU-hours."]}}